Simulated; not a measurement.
{"material": "amorphous Ge₄₄As₂₁Se₃₅", "nominal_atomic_percent": {"As": 21.0, "Ge": 44.0, "Se": 35.0}, "how_its_cells_were_made": "A learned potential (a NEP) cooled 6 melts of about 100 atoms (starting temperature 1200 K) at 0.7 K/ps, under 0.3 GPa, and another, PET-MAD, annealed them. VASP, in r²SCAN+rVV10 without spin, then relaxed each glass's atoms and volume at 0 K. The melts were cooled under a load, which was chosen to bring six trial glasses near their measured densities. So fast a quench leaves more disorder than a real glass has, and the composition may really crystallise or unmix.", "cell": "Number 6 of 6. One cell's values scatter about the glass's.", "atoms_in_the_cell": {"As": 22, "Ge": 45, "Se": 36}, "structure": {"method": "A learned potential's quench, last relaxed in r²SCAN+rVV10 by our DFT code.", "cubic_cell_side_angstrom": 13.808, "positions_angstrom": {"As": [[6.64, 8.18, 1.76], [4.4, 4.26, 0.41], [4.05, 11.18, 2.62], [2.92, 12.36, 0.76], [7.01, 11.43, 13.44], [7.14, 4.85, 12.08], [9.61, 5.99, 8.18], [10.09, 0.36, 0.22], [4.98, 1.11, 3.15], [7.09, 10.2, 9.22], [7.17, 13.75, 3.05], [2.92, 2.34, 13.7], [7.84, 9.89, 3.06], [11.88, 0.92, 5.42], [0.09, 11.39, 10.66], [6.11, 0.52, 12.97], [8.58, 9.97, 7.34], [0.16, 10.74, 13.06], [13.74, 2.34, 4.79], [3.46, 0.26, 10.96], [7.99, 3.29, 1.2], [0.49, 1.45, 8.84]], "Ge": [[4.2, 8.83, 1.86], [1.47, 2.18, 1.83], [3.34, 9.67, 6.86], [0.15, 3.43, 10.41], [2.7, 5.44, 1.83], [12.79, 7.59, 2.96], [4.52, 3.16, 8.11], [0.36, 6.07, 1.15], [9.19, 6.22, 4.46], [12.65, 4.47, 5.21], [9.57, 12.19, 6.98], [6.96, 9.7, 5.41], [1.18, 13.4, 2.3], [4.17, 13.27, 8.73], [6.21, 12.12, 8.01], [12.45, 12.41, 4.62], [9.53, 2.84, 3.08], [4.96, 8.41, 11.74], [7.0, 8.98, 13.19], [0.99, 13.71, 10.76], [2.08, 10.08, 10.03], [5.74, 3.27, 2.27], [12.65, 2.85, 12.52], [1.37, 8.69, 12.21], [12.12, 0.85, 7.82], [4.31, 0.59, 0.83], [9.44, 11.72, 0.01], [7.03, 3.47, 8.37], [7.81, 0.9, 0.85], [10.3, 8.15, 7.25], [7.83, 6.03, 2.33], [7.56, 4.7, 5.84], [6.41, 11.63, 2.05], [3.83, 2.64, 10.42], [12.83, 11.98, 2.1], [1.58, 10.62, 4.75], [11.69, 9.77, 12.86], [5.92, 2.69, 11.75], [11.26, 6.76, 9.91], [10.3, 3.71, 13.48], [11.51, 4.53, 7.49], [4.31, 6.8, 9.8], [5.24, 8.7, 8.3], [10.75, 7.53, 12.26], [1.81, 1.95, 6.55]], "Se": [[2.67, 4.22, 7.0], [0.12, 6.65, 12.59], [6.66, 5.61, 9.82], [2.38, 3.69, 3.47], [13.53, 0.6, 12.74], [8.59, 2.55, 5.21], [7.8, 13.73, 7.25], [10.66, 2.59, 8.61], [11.94, 8.82, 8.86], [3.16, 7.32, 3.34], [2.27, 4.33, 11.07], [6.15, 7.63, 6.26], [10.03, 11.97, 4.71], [4.44, 1.04, 6.93], [5.36, 11.44, 5.79], [0.4, 9.88, 2.52], [1.81, 8.31, 8.54], [8.49, 7.98, 11.59], [13.42, 3.64, 1.02], [2.42, 11.79, 7.98], [5.93, 5.11, 3.79], [13.25, 5.42, 9.08], [13.35, 10.79, 6.12], [10.91, 0.96, 2.41], [3.36, 7.91, 13.57], [9.27, 4.07, 11.33], [0.08, 6.47, 5.01], [10.44, 9.83, 1.14], [10.98, 4.85, 3.37], [10.42, 11.41, 11.67], [10.45, 8.2, 4.85], [11.26, 12.57, 8.6], [7.05, 1.58, 9.97], [4.2, 10.62, 11.08], [10.68, 6.11, 0.35], [2.01, 13.15, 4.54]]}}, "density": {"method": "The volume that VASP's r²SCAN+rVV10 gave after the learned potential's quench.", "known_error": "It was about 4% under the measured density in 32 chalcogenide glasses and films.", "g_per_cm3": 4.89}, "thermal_conductivity": {"method": "Calculated by the harmonic theory of Allen and Feldman, in r²SCAN+rVV10 without spin, by our plane-wave PAW DFT code. That relaxed the cell's atoms again at its volume, to 0.003 eV/Å, and found its force constants by perturbation theory, at 300 eV and Γ. They were interpolated to 4×4×4 wavevectors. The long-ranged forces of the Born charges are left out in this cell, where the filled and empty levels at that k-point, which may be a defect's, lie within 0.5 eV, and the levels there are smeared by 0.05 eV. A mode's diffusivity sums its couplings to the others by the heat flux, and we gave that sum's delta function a Gaussian's standard deviation of 0.45 meV, which is four spacings of the lower half of the modes. The modes have Bose–Einstein statistics, and the structure is frozen at every temperature. Anharmonicity, the long free paths of sound waves, any electrons' heat and a film's interfaces are left out.", "known_error": "It usually reads low, and it failed its check on changes. For about 35 chalcogenide glasses and films at room temperature, it gave a median of about 0.75 of the measured value, and 0.6 to 1.15 for eight in ten. Most bulk selenides read about 0.7, as did Ge₂Sb₂Te₅, the best-measured film, while one laboratory's films and two Te-rich glasses mostly read high. It followed the changes among bulk Ge–Ga–Se glasses, but among like tellurides it did worse than assuming none. Other temperatures are unchecked, and many such glasses soften or crystallise below 600 K.", "at_300_k_w_per_m_k": 0.213, "along_x_y_and_z_at_300_k_w_per_m_k": [0.221, 0.236, 0.183], "by_temperature_w_per_m_k": {"100 K": 0.187, "150 K": 0.202, "200 K": 0.208, "250 K": 0.211, "300 K": 0.213, "400 K": 0.215, "500 K": 0.216, "600 K": 0.216}}, "run_times": ["r²SCAN+rVV10 relaxation, perturbation theory and Allen–Feldman sums in our DFT code (103 atoms): 896 s on 16 vCPUs (AMD EPYC)."]}